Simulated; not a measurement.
{"molecule": "RuO2F2", "what": "How difluorodioxoruthenium ionises, takes up an electron and breaks into ions, in the gas", "formula": "F2O2Ru", "about": "Each species is calculated as one molecule in vacuum, in its lowest form found. Molecules are chosen to fill series, and some have never been made.", "series": ["The ions of MO2F2, in the gas", "The ions of RuO2X2, in the gas", "The ions of RuOₙF2, in the gas", "The ions of RuO2Fₙ, in the gas", "Ions by the loss of O from MO2F2, in the gas", "Ions by the loss of O from RuO2X2, in the gas", "Ions by the loss of O from RuOₙF2, in the gas", "Ions by the loss of O from RuO2Fₙ, in the gas", "Ions by the loss of F from MO2F2, in the gas", "Ions by the loss of X from RuO2X2, in the gas", "Ions by the loss of F from RuOₙF2, in the gas"], "method": {"program": "PySCF 2.15.1, with density fitting. Our own code converges most of its orbitals, by direct minimisation, moves the atoms, and does some of its sums in a faster order.", "structures": "Relaxed in ωB97X-D3(BJ) and def2-TZVP (def2-SVP on C and H past 12 atoms), with core potentials beyond Kr, and with diffuse s and p functions for an anion. Differences of its forces gave the harmonic vibrations. Hirshfeld's charges and spins rest on spherical, spin-restricted Hartree–Fock atoms in their ground configurations, with fractional fillings.", "search": "A neutral's shapes, conformers and spins were searched with the learned potential OrbMol-v2, and then with DFT. Each ion was relaxed in its likely spins, first in def2-SVP, from the neutral's structure, from forms that the potential proposed and, with up to 8 atoms, from stretched and bent ones. It's the lowest form that any start reached, even if its bonds changed. Other isomers weren't searched for, and may lie lower.", "energies": "Differences of single points on those structures, with all electrons and scalar relativity (X2C), in x2c-TZVPPall with diffuse s, p and d functions (on H, x2c-TZVPall with a diffuse s). Each electronic state is the lowest found in ωB97X-D3(BJ), and the other methods start from it. Open shells are unrestricted, and so is a singlet where that was found to lower it. The main method is ωB97M-V, whose VV10 term is added after convergence, and B2GP-PLYP is a double hybrid. Each species has the spin that is lowest in ωB97M-V, unless all three other functionals put another lower. PBE0, and r²SCAN more so, tend to spread a hole or an extra electron too widely, which makes such ions too stable. An anion counts only if it holds its electron, in ωB97M-V and at its own structure, since the energy of one that doesn't depends on the basis.", "CCSD(T)": "On BHandHLYP's determinant of the same state, in x2c-QZVPPall with diffuse s to f functions (on H, x2c-TZVPPall with diffuse s and p). The empty orbitals are cut to the natural ones with fillings over about 10⁻⁴, and MP2 adds the rest. The valence is correlated, with the outer core of groups 1 to 12 and the filled d shell of groups 13 and 14. It isn't extrapolated to a complete basis.", "shared_terms": "Every method's value includes the same spin–orbit shift, from two-component X2C with Boettger's screening, in a split-valence basis, with 30% exact and 70% non-collinear Slater exchange, whose spin part is scaled where a transition metal's spin would otherwise change. In tests that scaling itself lowered a state by up to 0.14 eV (2% of an ionisation energy), and which states had it isn't recorded. The shift can also miss much of a degenerate level's lowering, which matters most in small radicals of heavy metals. Adiabatic values and thresholds are for 0 K, with the same unscaled zero-point energies. Vertical ones have none. An affinity is positive where the anion lies below the neutral."}, "checks_against_measurements": ["On 24 measured vertical ionisation energies of transition metals' compounds (d⁰ and d¹⁰ halides and oxides, metallocenes and two carbonyls), ωB97M-V is off by a mean of 0.22 eV (2.3%), which passes the limit of 5% that was set beforehand, as do its trends. It had no case like this one, so this counts as unchecked.", "On 23 measured adiabatic ionisation energies of transition metals' compounds (small oxides, carbonyls, Cp compounds and three monofluorides), ωB97M-V is off by a mean of 0.22 eV (2.9%), which passes the limit of 5% that was set beforehand, as do its trends. It had no case like this one, so this counts as unchecked.", "On 36 measured adiabatic electron affinities of transition metals' compounds (mostly oxides and carbonyls, with only two halides), ωB97M-V is off by a mean of 0.20 eV (9.8%), which passes the limit of 12% that was set beforehand, as do its trends. It had no case like this one, so this counts as unchecked.", "On 14 measured vertical detachment energies (two thirds of them of metal halides' closed-shell anions), ωB97M-V is off by a mean of 0.13 eV (2.7%), but that is too few to judge. It gave no value for 1 more. Its mean signed error is -2.0%, and its largest is 0.22 eV. Its differences between related molecules are 17% off, and 5 of the 5 that are clearly not zero have the right sign. The other methods' mean errors are PBE0-D3(BJ) 11.1% on 14, r²SCAN-D4 15.0% on 14, B2GP-PLYP-D3(BJ) 5.4% on 14, CCSD(T) 1.2% on 14.", "On 16 measured thresholds of dissociative ionisation (of halomethanes, three hydrides and three carbonyls), ωB97M-V is off by a mean of 0.25 eV (2.1%), which passes the limit of 3% that was set beforehand, as do its trends. It had no case like this one, so this counts as unchecked.", "Vertical affinities and the other thresholds have no check of their own."], "check_of_the_search": "120 of these molecules, of up to 25 atoms, were drawn at random and calculated again from other starts, with twice the search. Of 63 main-group ones, 59 kept their ionisation energies and adiabatic affinity within 0.05 eV (about 0.5% of an ionisation energy), and in 1 a value changed by over 0.2 eV or only one search found the ion. Of 57 with a transition metal, 54 kept their ionisation energies and adiabatic affinity within 0.05 eV (about 0.5% of an ionisation energy), and in none a value changed by over 0.2 eV or only one search found the ion.", "check_in_a_second_code": "Psi4 1.11 repeated ωB97M-V's single points for 56 small molecules drawn at random, from its own first guess and with no search for the electronic state. Of 99 adiabatic ionisation energies and affinities, 88 agree within 0.02 eV (about 0.2% of an ionisation energy, or 1% of an affinity), and 9 differ by over 0.1 eV. In 8 of those Psi4's total energies are the higher, as they would be if it stopped in a higher state. The median difference is 0.3 meV. ", "doubts": ["Some of these results are doubtful; see the notes after them."], "ionisation": {"vertical_ionisation_energy": {"eV": {"ωB97M-V": 11.47, "PBE0-D3(BJ)": 11.18, "r²SCAN-D4": 10.66, "B2GP-PLYP-D3(BJ)": 11.98, "CCSD(T)": 11.06}, "agreement": "They agree on its sign, and span 1.32 eV (12% of ωB97M-V's).", "of_which_eV": {"spin–orbit": 0.01}}, "adiabatic_ionisation_energy": {"eV": {"ωB97M-V": 11.14, "PBE0-D3(BJ)": 10.86, "r²SCAN-D4": 10.48, "B2GP-PLYP-D3(BJ)": 11.14, "CCSD(T)": 10.89}, "agreement": "They agree on its sign, and span 0.66 eV (6% of ωB97M-V's).", "of_which_eV": {"zero-point": 0.02, "spin–orbit": 0.01}}, "the_ion's_relaxation_from_the_neutral's_structure_in_ωB97M-V_eV": -0.35, "the_orbital_that_is_emptied_in_ωB97M-V": {"percent_on": {"Ru 4d": 53, "F 2p": 22, "O 2p": 22}, "rms_radius_Å": 1.4, "without_that_electron_it_is_a": "doublet"}}, "attachment": {"vertical_electron_affinity": {"eV": {"ωB97M-V": 3.04, "PBE0-D3(BJ)": 2.91, "r²SCAN-D4": 2.53, "B2GP-PLYP-D3(BJ)": 2.34, "CCSD(T)": 2.61}, "agreement": "They agree on its sign, and span 0.70 eV (23% of ωB97M-V's).", "of_which_eV": {"spin–orbit": 0.0}}, "adiabatic_electron_affinity": {"eV": {"ωB97M-V": 3.56, "PBE0-D3(BJ)": 3.43, "r²SCAN-D4": 3.2, "B2GP-PLYP-D3(BJ)": 3.02, "CCSD(T)": 3.28}, "agreement": "They agree on its sign, and span 0.54 eV (15% of ωB97M-V's).", "of_which_eV": {"zero-point": 0.05, "spin–orbit": 0.01}}, "anion's_vertical_detachment_energy": {"eV": {"ωB97M-V": 3.9, "PBE0-D3(BJ)": 3.71, "r²SCAN-D4": 3.28, "B2GP-PLYP-D3(BJ)": 2.96, "CCSD(T)": 3.35}, "agreement": "They agree on its sign, and span 0.94 eV (24% of ωB97M-V's).", "of_which_eV": {"spin–orbit": 0.0}}, "the_ion's_relaxation_from_the_neutral's_structure_in_ωB97M-V_eV": -0.47, "the_extra_electron's_orbital_in_the_relaxed_anion_in_ωB97M-V": {"percent_on": {"O 2p": 48, "Ru 4d": 46, "F 2p": 4}, "rms_radius_Å": 1.4, "without_that_electron_it_is_a": "singlet"}}, "breaking": {"a_threshold_is": "The least energy that an electron has to bring, for two parts at rest in their lowest forms. An ion can appear later than that, since no barrier or rate of breaking is calculated, and attachment happens only at the molecule's resonances, which aren't calculated either. A negative threshold means that the step gives out energy. To break a bond into neutrals or an ion pair, an electron usually has to excite the molecule first, which can take several eV more than the energy given. Only the breaks that are listed were calculated, and another, such as one within a ligand or the loss of H2 or HX, may need less.", "breaks": [{"parts": [{"species": "RuOF2", "name": "difluorooxoruthenium", "spins": {"RuOF2": "singlet", "RuOF2⁺": "quartet", "RuOF2⁻": "doublet"}, "in_ωB97M-V_eV": {"adiabatic ionisation energy": 10.87, "adiabatic electron affinity": 2.64}}, {"species": "O", "name": "oxygen atom", "spins": {"O": "triplet", "O⁺": "quartet", "O⁻": "doublet"}, "in_ωB97M-V_eV": {"adiabatic ionisation energy": 13.79, "adiabatic electron affinity": 1.47}}], "thresholds": [{"bond dissociation energy at 0 K": "RuO2F2 → RuOF2 + O", "eV": {"ωB97M-V": 3.22, "PBE0-D3(BJ)": 3.49, "r²SCAN-D4": 4.18, "B2GP-PLYP-D3(BJ)": 3.96, "CCSD(T)": 3.69}, "agreement": "They agree on its sign, and span 0.96 eV (30% of ωB97M-V's).", "of_which_eV": {"zero-point": -0.11, "spin–orbit": 0.0}}, {"dissociative ionisation": "e⁻ + RuO2F2 → RuOF2⁺ + O + 2 e⁻", "eV": {"ωB97M-V": 14.08, "PBE0-D3(BJ)": 13.98, "r²SCAN-D4": 14.36, "B2GP-PLYP-D3(BJ)": 14.81, "CCSD(T)": 14.48}, "agreement": "They agree on its sign, and span 0.83 eV (6% of ωB97M-V's).", "of_which_eV": {"zero-point": -0.1, "spin–orbit": 0.0}, "dissociation_energy_of_RuO2F2⁺_into_these_in_ωB97M-V_eV": 2.94}, {"dissociative ionisation": "e⁻ + RuO2F2 → RuOF2 + O⁺ + 2 e⁻", "eV": {"ωB97M-V": 17.0, "PBE0-D3(BJ)": 17.32, "r²SCAN-D4": 17.87, "B2GP-PLYP-D3(BJ)": 17.61, "CCSD(T)": 17.19}, "agreement": "They agree on its sign, and span 0.87 eV (5% of ωB97M-V's).", "of_which_eV": {"zero-point": -0.11, "spin–orbit": 0.0}, "dissociation_energy_of_RuO2F2⁺_into_these_in_ωB97M-V_eV": 5.86}, {"dissociative attachment": "e⁻ + RuO2F2 → RuOF2⁻ + O", "eV": {"ωB97M-V": 0.57, "PBE0-D3(BJ)": 0.92, "r²SCAN-D4": 1.73, "B2GP-PLYP-D3(BJ)": 1.6, "CCSD(T)": 1.16}, "agreement": "They agree on its sign, and span 1.16 eV (204% of ωB97M-V's).", "of_which_eV": {"zero-point": -0.14, "spin–orbit": 0.01}, "dissociation_energy_of_RuO2F2⁻_into_these_in_ωB97M-V_eV": 4.14}, {"dissociative attachment": "e⁻ + RuO2F2 → RuOF2 + O⁻", "eV": {"ωB97M-V": 1.75, "PBE0-D3(BJ)": 2.12, "r²SCAN-D4": 2.69, "B2GP-PLYP-D3(BJ)": 2.59, "CCSD(T)": 2.29}, "agreement": "They agree on its sign, and span 0.94 eV (54% of ωB97M-V's).", "of_which_eV": {"zero-point": -0.11, "spin–orbit": 0.0}, "dissociation_energy_of_RuO2F2⁻_into_these_in_ωB97M-V_eV": 5.31}, {"ion pair": "e⁻ + RuO2F2 → RuOF2⁺ + O⁻ + e⁻", "eV": {"ωB97M-V": 12.61, "PBE0-D3(BJ)": 12.62, "r²SCAN-D4": 12.87, "B2GP-PLYP-D3(BJ)": 13.44, "CCSD(T)": 13.09}, "agreement": "They agree on its sign, and span 0.83 eV (7% of ωB97M-V's).", "of_which_eV": {"zero-point": -0.1, "spin–orbit": 0.0}}]}, {"parts": [{"species": "RuO2F", "name": "fluorodioxoruthenium", "spins": {"RuO2F": "doublet", "RuO2F⁺": "triplet", "RuO2F⁻": "singlet"}, "in_ωB97M-V_eV": {"adiabatic ionisation energy": 10.98, "adiabatic electron affinity": 3.21}}, {"species": "F", "name": "fluorine atom", "spins": {"F": "doublet", "F⁺": "triplet", "F⁻": "singlet"}, "in_ωB97M-V_eV": {"adiabatic ionisation energy": 17.43, "adiabatic electron affinity": 3.34}}], "thresholds": [{"bond dissociation energy at 0 K": "RuO2F2 → RuO2F + F", "eV": {"ωB97M-V": 3.06, "PBE0-D3(BJ)": 3.06, "r²SCAN-D4": 3.36, "B2GP-PLYP-D3(BJ)": 3.17, "CCSD(T)": 3.06}, "agreement": "They agree on its sign, and span 0.30 eV (10% of ωB97M-V's).", "of_which_eV": {"zero-point": -0.09, "spin–orbit": -0.01}}, {"dissociative ionisation": "e⁻ + RuO2F2 → RuO2F⁺ + F + 2 e⁻", "eV": {"ωB97M-V": 14.03, "PBE0-D3(BJ)": 13.86, "r²SCAN-D4": 13.95, "B2GP-PLYP-D3(BJ)": 15.17, "CCSD(T)": 14.1}, "agreement": "They agree on its sign, and span 1.31 eV (9% of ωB97M-V's).", "of_which_eV": {"zero-point": -0.1, "spin–orbit": 0.0}, "dissociation_energy_of_RuO2F2⁺_into_these_in_ωB97M-V_eV": 2.89}, {"dissociative ionisation": "e⁻ + RuO2F2 → RuO2F + F⁺ + 2 e⁻", "eV": {"ωB97M-V": 20.49, "PBE0-D3(BJ)": 20.49, "r²SCAN-D4": 20.89, "B2GP-PLYP-D3(BJ)": 20.54, "CCSD(T)": 20.39}, "agreement": "They agree on its sign, and span 0.50 eV (2% of ωB97M-V's).", "of_which_eV": {"zero-point": -0.09, "spin–orbit": -0.01}, "dissociation_energy_of_RuO2F2⁺_into_these_in_ωB97M-V_eV": 9.35}, {"dissociative attachment": "e⁻ + RuO2F2 → RuO2F⁻ + F", "eV": {"ωB97M-V": -0.15, "PBE0-D3(BJ)": 0.06, "r²SCAN-D4": 0.61, "B2GP-PLYP-D3(BJ)": 0.26, "CCSD(T)": 0.0}, "agreement": "They disagree on its sign, and span 0.76 eV (507% of ωB97M-V's).", "of_which_eV": {"zero-point": -0.11, "spin–orbit": 0.0}, "dissociation_energy_of_RuO2F2⁻_into_these_in_ωB97M-V_eV": 3.41}, {"dissociative attachment": "e⁻ + RuO2F2 → RuO2F + F⁻", "eV": {"ωB97M-V": -0.28, "PBE0-D3(BJ)": -0.16, "r²SCAN-D4": 0.08, "B2GP-PLYP-D3(BJ)": -0.19, "CCSD(T)": -0.28}, "agreement": "They disagree on its sign, and span 0.36 eV (129% of ωB97M-V's).", "of_which_eV": {"zero-point": -0.09, "spin–orbit": -0.01}, "dissociation_energy_of_RuO2F2⁻_into_these_in_ωB97M-V_eV": 3.29}, {"ion pair": "e⁻ + RuO2F2 → RuO2F⁺ + F⁻ + e⁻", "eV": {"ωB97M-V": 10.7, "PBE0-D3(BJ)": 10.64, "r²SCAN-D4": 10.67, "B2GP-PLYP-D3(BJ)": 11.82, "CCSD(T)": 10.75}, "agreement": "They agree on its sign, and span 1.18 eV (11% of ωB97M-V's).", "of_which_eV": {"zero-point": -0.1, "spin–orbit": 0.0}}]}], "notes": ["In ωB97M-V the lowest dissociative ionisation here is e⁻ + RuO2F2 → RuO2F⁺ + F + 2 e⁻, at 14.03 eV. Another is lower in B2GP-PLYP-D3(BJ).", "In ωB97M-V the lowest dissociative attachment here is e⁻ + RuO2F2 → RuO2F + F⁻, at -0.28 eV. It's the lowest in the other methods too."]}, "structures": [{"species": "RuO2F2", "spin": "singlet", "spins_relaxed": ["singlet", "triplet"], "electronic_energies_of_other_low_spins_over_this_one_eV": {"triplet": {"ωB97M-V": 0.29, "PBE0-D3(BJ)": 0.12, "r²SCAN-D4": 0.05, "B2GP-PLYP-D3(BJ)": 0.64}}, "starts_relaxed": {"by the learned potential": 22, "by DFT": 10}, "in_ωB97X-D3(BJ)": {"parts": [{"part": "Ru", "count": 1, "Hirshfeld_charge_e": 0.96}, {"part": "O", "count": 2, "distances_Å": {"Ru–O": 1.635}, "Hirshfeld_charge_e": -0.23}, {"part": "F", "count": 2, "distances_Å": {"Ru–F": 1.844}, "Hirshfeld_charge_e": -0.25}], "angles_degrees": {"F–Ru–F": [86], "F–Ru–O": [109, 110], "O–Ru–O": [126]}, "zero_point_energy_eV": 0.298, "harmonic_wavenumbers_cm⁻¹": "182 227 234 252 360 687 713 1049 1099", "atoms_Å": "Ru 0.000 0.000 0.000; O 0.030 1.232 -1.074; O -0.793 0.005 1.430; F 1.711 -0.642 0.246; F -0.342 -1.581 -0.886"}}, {"species": "RuO2F2⁺", "spin": "doublet", "⟨S²⟩_in_ωB97M-V": 0.76, "starts_relaxed": {"by the learned potential": 22, "by DFT": 9}, "in_ωB97X-D3(BJ)": {"parts": [{"part": "Ru", "count": 1, "Hirshfeld_charge_e": 1.26, "Hirshfeld_spin": 0.59}, {"part": "O", "count": 2, "distances_Å": {"Ru–O": 1.615}, "Hirshfeld_charge_e": -0.04, "Hirshfeld_spin": 0.1}, {"part": "F", "count": 2, "distances_Å": {"Ru–F": 1.779}, "Hirshfeld_charge_e": -0.09, "Hirshfeld_spin": 0.11}], "angles_degrees": {"F–Ru–F": [99], "F–Ru–O": [110], "O–Ru–O": [116]}, "zero_point_energy_eV": 0.314, "harmonic_wavenumbers_cm⁻¹": "192 224 228 261 365 780 783 1093 1132", "atoms_Å": "Ru 0.000 0.000 0.000; O 0.549 -1.511 -0.157; O -0.328 0.792 -1.369; F 1.120 0.954 1.001; F -1.420 0.023 1.072"}}, {"species": "RuO2F2⁻", "spin": "doublet", "⟨S²⟩_in_ωB97M-V": 0.77, "spins_relaxed": ["doublet", "quartet"], "electronic_energies_of_other_low_spins_over_this_one_eV": {"quartet": {"ωB97M-V": 0.39, "PBE0-D3(BJ)": 0.27, "r²SCAN-D4": 0.23, "B2GP-PLYP-D3(BJ)": 0.29}}, "starts_relaxed": {"by the learned potential": 26, "by DFT": 18}, "in_ωB97X-D3(BJ)": {"parts": [{"part": "Ru", "count": 1, "Hirshfeld_charge_e": 0.65, "Hirshfeld_spin": 0.49}, {"part": "O", "count": 2, "distances_Å": {"Ru–O": 1.694}, "Hirshfeld_charge_e": -0.45, "Hirshfeld_spin": 0.25}, {"part": "F", "count": 2, "distances_Å": {"Ru–F": 1.912}, "Hirshfeld_charge_e": -0.38, "Hirshfeld_spin": 0.0}], "angles_degrees": {"F–Ru–F": [85], "F–Ru–O": [112, 113], "O–Ru–O": [117]}, "zero_point_energy_eV": 0.247, "harmonic_wavenumbers_cm⁻¹": "109 137 154 223 331 570 619 841 993", "atoms_Å": "Ru 0.000 0.000 0.000; O -0.050 1.363 -1.004; O -0.848 0.079 1.465; F 1.769 -0.694 0.214; F -0.328 -1.629 -0.946"}}], "notes_on_the_results": {"doubts": ["ωB97M-V is 0.59 eV from CCSD(T) for e⁻ + RuO2F2 → RuOF2⁻ + O (and over 0.35 eV for the vertical ionisation energy, the vertical electron affinity, the anion's vertical detachment energy and 4 more thresholds), so the main value is unsure.", "CCSD(T) is unsure, since its triples move it by 1.05 eV for e⁻ + RuO2F2 → RuOF2⁻ + O (and over 0.6 eV for the anion's vertical detachment energy and 5 more thresholds).", "The double hybrid lies 1.14 eV outside the other functionals' range for e⁻ + RuO2F2 → RuO2F⁺ + F + 2 e⁻ (and over 0.6 eV for 1 more threshold). Either side may be wrong, as where one determinant describes a species badly.", "In the reference determinant of B2GP-PLYP-D3(BJ), RuO2F2⁺ is a mixture of spins (⟨S²⟩ is 1.02, against 0.75 for a pure doublet), which makes B2GP-PLYP-D3(BJ) less sure.", "The methods disagree on the spin of RuOF2⁺: the doublet is lower in ωB97M-V, by up to 0.04 eV. The relaxed RuOF2⁺ is taken as the quartet in every method.", "In the reference determinant of B2GP-PLYP-D3(BJ), RuOF2⁻ is a mixture of spins (⟨S²⟩ is 0.98, against 0.75 for a pure doublet), which makes B2GP-PLYP-D3(BJ) less sure.", "The singlet of RuO2F⁺ lies too close to its triplet to be sure of its spin.", "In the reference determinant of CCSD(T), RuO2F⁺ is a mixture of spins (⟨S²⟩ is 2.31, against 2.00 for a pure triplet), which makes CCSD(T) and B2GP-PLYP-D3(BJ) less sure.", "In the reference determinant of B2GP-PLYP-D3(BJ), RuO2F2⁺ at the neutral's structure is a mixture of spins (⟨S²⟩ is 1.31, against 0.75 for a pure doublet), which makes B2GP-PLYP-D3(BJ) less sure."]}, "run_times": ["search over shapes, conformers and spins, with the learned potential OrbMol-v2, 3 runs (4 to 5 atoms): 13 to 14 s each on 4 vCPUs (AMD EPYC).", "ωB97X-D3(BJ) relaxations of a neutral species, with its vibrations, and its single points in four functionals and with spin–orbit coupling, and its ions at that structure, its Hartree–Fock orbitals and its dipole in small fields, in PySCF, 5 runs (1 to 5 atoms): 14 to 954 s each on 4 vCPUs (AMD EPYC).", "CCSD(T) in a quadruple-zeta basis, in PySCF, 18 runs (4 to 5 atoms): 143 to 3,080 s each on 16 vCPUs (AMD EPYC, Intel Xeon).", "search over the ions' shapes, conformers and spins, with the learned potential OrbMol-v2, 3 runs (4 to 5 atoms): 28 to 33 s each on 4 vCPUs (AMD EPYC, Intel Xeon).", "ωB97X-D3(BJ) relaxations of a cation, with its vibrations, and its single points in four functionals and with spin–orbit coupling, in PySCF, 5 runs (1 to 5 atoms): 7 to 955 s each on 4 vCPUs (AMD EPYC).", "ωB97X-D3(BJ) relaxations of an anion, with its vibrations, and its single points in four functionals and with spin–orbit coupling, in PySCF, 5 runs (1 to 5 atoms): 10 to 1,412 s each on 4 vCPUs (AMD EPYC, Intel Xeon).", "CCSD(T) in a quadruple-zeta basis, in PySCF, 6 runs (1 atoms): 5 to 10 s each on 4 vCPUs (AMD EPYC).", "a repeat of a neutral's Hartree–Fock orbitals, in PySCF (5 atoms): 10 s on 16 vCPUs (AMD EPYC)."]}